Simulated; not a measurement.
{"formula": "BaV13O18", "space_group": "P1", "property": "Bader charges", "method": {"name": "r²SCAN+U (U = 1 eV on V), with Bader's analysis of the density", "program": "our DFT code", "known_error": "In our tests on over 100 crystals, our DFT code's and VASP's mean charges of an element differed by 0.01 e in the median, and by about 0.3 e at most, in perchlorates, where our DFT code's match a calculation with all the electrons."}, "notes": ["Sites are numbered by element in the order of the structure's list, and are given only where an element's atoms differ by 0.05 e or more.", "A Bader charge is not an oxidation state: in a salt it's usually smaller, and in an alloy it also counts how the atoms share the space.", "Our own script averages the atoms' charges, and gives any maximum of the density on a bond between two like atoms of a non-metal or metalloid to those atoms.", "The remaining notes are on the crystal's structure and ground state.", "In our tests on oxides, the gap in r²SCAN with a U missed measured ones by 0.5 eV on average, and was about as often too wide as too narrow.", "r²SCAN+U can choose the wrong magnetic order, or give one to a crystal that really has none."], "values": {"mean_charges_e": {"Ba": 1.66, "V": 1.76, "O": -1.36}, "charges_of_unlike_sites_e": {"V1": 1.78, "V2": 1.73, "V3": 1.85, "V4": 1.88, "V5": 1.57, "V6": 1.85, "V7": 1.8, "V8": 1.81, "V9": 1.81, "V10": 1.68, "V11": 1.69, "V12": 1.71, "V13": 1.68, "O1": -1.37, "O2": -1.37, "O3": -1.35, "O4": -1.36, "O5": -1.34, "O6": -1.33, "O7": -1.37, "O8": -1.38, "O9": -1.36, "O10": -1.33, "O11": -1.39, "O12": -1.37, "O13": -1.37, "O14": -1.36, "O15": -1.35, "O16": -1.37, "O17": -1.35, "O18": -1.39}, "mean_basin_volumes_Å3": {"Ba": 23.9, "V": 8.3, "O": 11.9}}, "structure": {"cell": {"a": 7.229, "b": 7.701, "c": 7.815, "alpha": 111.2, "beta": 107.12, "gamma": 107.51}, "sites": [["Ba", "1a", 0.0013, -0.0004, -0.0065], ["V", "1a", 0.0845, 0.1961, 0.51], ["V", "1a", 0.1173, 0.6837, 0.1888], ["V", "1a", 0.2285, 0.637, 0.5716], ["V", "1a", 0.3427, 0.5753, 0.9411], ["V", "1a", 0.3988, 0.0536, 0.6295], ["V", "1a", 0.4435, 0.5144, 0.3136], ["V", "1a", 0.5091, 0.0128, 0.9999], ["V", "1a", 0.5729, 0.4906, 0.6805], ["V", "1a", 0.6104, 0.9571, 0.3686], ["V", "1a", 0.6592, 0.4191, 0.0528], ["V", "1a", 0.7688, 0.3697, 0.4241], ["V", "1a", 0.8894, 0.3271, 0.8091], ["V", "1a", 0.9351, 0.8123, 0.4885], ["O", "1a", 0.0629, 0.4596, 0.6734], ["O", "1a", 0.1131, 0.9462, 0.3636], ["O", "1a", 0.1755, 0.4349, 0.0534], ["O", "1a", 0.2197, 0.8963, 0.7361], ["O", "1a", 0.2742, 0.385, 0.4345], ["O", "1a", 0.3358, 0.8364, 0.0984], ["O", "1a", 0.3885, 0.336, 0.7829], ["O", "1a", 0.3991, 0.7746, 0.441], ["O", "1a", 0.4836, 0.2676, 0.1668], ["O", "1a", 0.5024, 0.7275, 0.8227], ["O", "1a", 0.6085, 0.2255, 0.5474], ["O", "1a", 0.6233, 0.6821, 0.221], ["O", "1a", 0.6854, 0.1609, 0.894], ["O", "1a", 0.737, 0.6357, 0.5698], ["O", "1a", 0.7874, 0.1029, 0.2658], ["O", "1a", 0.8344, 0.5765, 0.9442], ["O", "1a", 0.9015, 0.0694, 0.6247], ["O", "1a", 0.9487, 0.5416, 0.3243]], "relaxed_in": "r²SCAN+U (U = 1 eV on V)", "starting_structure": "a calculated one from the Materials Project"}, "ground_state": {"method": "r²SCAN+U", "program": "our DFT code", "energy_above_hull_meV_per_atom": 2, "magnetic_order": "antiferromagnetic"}, "run_times": {"this_property": ["Our DFT code, r²SCAN+U single point with Bader charges (64 atoms, 90 k-points, spin-polarised): 13 min on 32 vCPUs (AMD EPYC)."]}}